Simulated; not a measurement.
{"formula": "Gd2Si2O7", "space_group": "P2_1/c", "property": "Mössbauer parameters", "of": {"nucleus": "155Gd"}, "method": {"name": "r²SCAN", "program": "dft", "known_error": "In our tests its isomer shifts missed 17 measured ones by 0.02 mm/s on average, of a range of 0.7."}, "notes": ["The parameters are for atoms at rest. Velocities are for the γ ray of 86.5 keV. The coupling is eQVzz, for the ground level's tabulated quadrupole moment Q of +1270 mb (Stone, IAEA, INDC(NDS)-0833, 2021). A site's number counts its element's sites in the structure's order.", "The isomer shift is against a source in SmPd₃, from the density at the nucleus by a straight line that is fitted to the measured shifts of 17 sites. Thirteen of those sites are in closely related silicides, and none is in an oxide. In our tests on three metals, Vzz was 0.4 to 1.6 times the measured one.", "Spin–orbit coupling is left out, which can move the gradients at and beside Gd. In our tests it moved some heavy elements' by next to nothing, and Bi's in Bi₂Se₃ by over half.", "The gradients are those of the magnetic state, whose order, uneven filling of the orbitals or slight distortion can give a site a gradient or an asymmetry that the structure's symmetry forbids.", "Where the asymmetry is near 1, the signs and Vzz's axis say little.", "The remaining notes are on the crystal's structure and ground state.", "The measured crystal that matches it was made under high pressure, and may be only metastable at normal pressure.", "A real form can lie above another if it is made at high pressure or temperature. DFT can also misrank two forms, as r²SCAN puts rutile above anatase, and hcp Co above bcc.", "The gap in r²SCAN is typically 20 to 30% too narrow, by our tests.", "r²SCAN can choose the wrong magnetic order, or give one to a crystal that really has none."], "caution": "The crystal's structure or ground state is in some doubt; see the notes after the results.", "structure": {"cell": {"a": 6.561, "b": 6.658, "c": 12.551, "beta": 107.79}, "sites": [["Gd", "4e", 0.0284, 0.1084, 0.3624], ["Gd", "4e", 0.3483, 0.1783, 0.1545], ["Si", "4e", 0.2098, 0.5766, 0.3894], ["Si", "4e", 0.3967, 0.674, 0.085], ["O", "4e", 0.0033, 0.7217, 0.3328], ["O", "4e", 0.1619, 0.108, 0.9601], ["O", "4e", 0.2241, 0.0113, 0.5487], ["O", "4e", 0.2901, 0.6685, 0.6505], ["O", "4e", 0.2972, 0.5092, 0.2873], ["O", "4e", 0.3742, 0.0901, 0.341], ["O", "4e", 0.4074, 0.7167, 0.4683]], "relaxed_in": "r²SCAN", "starting_structure": "a measured one from the Crystallography Open Database"}, "values": {"sites": {"Gd1": {"isomer_shift_mm_per_s": 0.57, "quadrupole_coupling_mm_per_s": -7.13, "Vzz_1e21_V_per_m2": -16.2, "asymmetry": 0.6, "Vzz_axis": "at 47° to its shortest bond (to O)"}, "Gd2": {"isomer_shift_mm_per_s": 0.6, "quadrupole_coupling_mm_per_s": -6.77, "Vzz_1e21_V_per_m2": -15.4, "asymmetry": 0.9, "Vzz_axis": "at 55° to its shortest bond (to O)"}}, "mean_isomer_shift_mm_per_s": 0.59}, "ground_state": {"method": "r²SCAN", "program": "dft", "energy_above_hull_meV_per_atom": 12, "magnetic_order": "ferrimagnetic", "kind_of_order_is_decided_in_this_method": false}, "notes_on_the_results": {"notes": ["No hyperfine field is given, since in our tests at Eu and Gd its contact part was 3 to 8 times the whole measured field.", "The remaining notes are on the crystal's structure and ground state.", "The crystal lies 12 meV per atom above another structure of this formula, a measured one (COD 8103805) in space group P-1.", "The magnetic order is undecided, since the lowest states are too close to rank with confidence. Its opposed Gd moments are equal, as in an antiferromagnet, and it counts as ferrimagnetic only because no symmetry relates their sites."]}, "run_times": {"this_property": ["r²SCAN single point with electric field gradients (44 atoms, 72 k-points, spin-polarised): 98 s on 16 vCPUs (AMD EPYC)."]}}